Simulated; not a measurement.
{"formula": "CuCo3(PO4)4", "space_group": "Pm", "property": "lattice thermal conductivity", "of": {"temperature_K": 600}, "method": {"name": "the phonons' Boltzmann equation with three-phonon, four-phonon and isotope scattering but none by spins, and wave-like tunnelling between branches, on forces from r²SCAN+U", "program": "The DFT code, phono3py 4.13 and FourPhonon 1.3, with our own scripts for the force constants", "known_error": "In our test of r²SCAN near 300 K on 7 crystals with such strongly damped phonons, it was typically a factor of 1.4 from the measured value, and mostly too low. None of those was a metal or a magnet, or held hydrogen."}, "notes": ["The crystal is taken as perfectly ordered, and any mixing of its elements on one kind of site, as in a solid solution, would usually lower the conductivity, and greatly if their masses differ widely.", "The conductivity is a mean over directions, for the perfect lattice as it is at 0 K, whether or not that survives to this temperature.", "The strongest bonds set the cubic forces' share, which says little of a loosely held atom.", "The carriers' medians are weighted by the heat that each mode carries, and that of the free path needn't be the product of the other two. These medians follow whichever modes still carry the heat, so more scattering can raise them.", "The carriers' speed along a direction is only its part that way, and the figures that name no direction are of the mean.", "Branches are counted from the lowest at each wavevector.", "The phonons' mesh has 315 wavevectors, and a listed mode's share of the heat is that of all its equivalent wavevectors together. The modes nearest Γ also stand for the longer waves that the mesh misses, so their shares, and those of the lowest frequencies, depend on the mesh. The four-phonon rates are sampled at random, so the lifetime and share of a mode that is scattered mostly that way can be far off.", "Tunnelling between branches is in the conductivity, and is left out of the shares of the heat and of the medians.", "An element's sites are numbered in the order in which the structure lists them.", "The heat capacity and the diffusivity too are the vibrations' alone.", "Wavevectors q are in the reciprocal axes of the conventional cell.", "The remaining notes are on the crystal's structure and ground state.", "r²SCAN binds monovalent Cu in oxides too weakly against divalent Cu and the metal, by about 0.1 eV for each Cu atom in our test against measurement. So it makes Cu₂O unstable against CuO and Cu, though the real one is stable.", "In our tests on oxides, the gap in r²SCAN with a U missed measured ones by 0.5 eV on average, and was about as often too wide as too narrow.", "r²SCAN+U can choose the wrong magnetic order, or give one to a crystal that really has none."], "caution": "Some of these results are doubtful; see the notes after them.", "values": {"conductivity_W_per_m_K": 1.9, "conductivity_by_axis_W_per_m_K": {"a": 1.4, "b": 2.5, "c": 1.8}, "principal_conductivities_W_per_m_K": [1.2, 2.0, 2.5], "isotopically_pure_conductivity_W_per_m_K": 1.9, "conductivity_in_100_nm_grains_W_per_m_K": 1.8, "conductivity_by_axis_within_one_100_nm_grain_W_per_m_K": {"a": 1.2, "b": 2.4, "c": 1.6}, "frequency_below_which_heat_is_carried_in_100_nm_grains_cm-1": {"50%": 75, "90%": 239}, "percent_of_heat_by_the_lowest_three_branches_in_100_nm_grains": 62, "lattice_thermal_diffusivity_mm2_per_s": 0.6, "isochoric_heat_capacity_MJ_per_m3_K": 3.18, "heat_carriers": {"median_free_path_nm": 7.5, "median_speed_km_per_s": 3.1, "median_lifetime_ps": 2.0, "percent_of_heat_capacity_that_carries_half_the_heat": 0.76}, "heat_carriers_along_the_best_direction": {"median_speed_km_per_s": 2.4, "median_lifetime_ps": 1.3, "percent_of_heat_capacity_that_carries_half_the_heat": 0.89}, "heat_carriers_along_the_worst_direction": {"median_speed_km_per_s": 1.9, "median_lifetime_ps": 2.3, "percent_of_heat_capacity_that_carries_half_the_heat": 0.38}, "frequency_below_which_heat_is_carried_cm-1": {"50%": 68, "90%": 220}, "percent_of_heat_by_frequency_cm-1": {"0 to 50": 33, "50 to 100": 38, "100 to 150": 12, "150 to 200": 6, "200 to 250": 3, "250 to 300": 2, "300 to 350": 1, "over 350": 4}, "percent_of_heat_by_branch": {"1": 16, "2": 30, "3": 21, "4": 4, "5": 4, "6": 2, "7 to 72": 23}, "modes_that_carry_the_most_heat": [{"branch": 2, "at": "q = (1/9, 1/7, 0)", "equivalent_wavevectors": 4, "frequency_cm-1": 44, "speed_km_per_s": 4.2, "lifetime_ps": 10, "percent_of_heat": 4.3}, {"branch": 2, "at": "q = (0, 1/7, 1/5)", "equivalent_wavevectors": 4, "frequency_cm-1": 45, "speed_km_per_s": 4.2, "lifetime_ps": 7.3, "percent_of_heat": 3.0}, {"branch": 2, "at": "q = (0, 1/7, 0)", "equivalent_wavevectors": 2, "frequency_cm-1": 30, "speed_km_per_s": 3.6, "lifetime_ps": 15, "percent_of_heat": 3.0}, {"branch": 3, "at": "q = (1/9, 0, 0)", "equivalent_wavevectors": 2, "frequency_cm-1": 38, "speed_km_per_s": 4.8, "lifetime_ps": 6.9, "percent_of_heat": 2.3}, {"branch": 3, "at": "q = (0, 0, 1/5)", "equivalent_wavevectors": 2, "frequency_cm-1": 38, "speed_km_per_s": 5.0, "lifetime_ps": 7.3, "percent_of_heat": 2.2}, {"branch": 2, "at": "q = (1/9, 0, −1/5)", "equivalent_wavevectors": 2, "frequency_cm-1": 32, "speed_km_per_s": 3.3, "lifetime_ps": 16, "percent_of_heat": 2.1}, {"branch": 2, "at": "q = (1/9, 1/7, 1/5)", "equivalent_wavevectors": 4, "frequency_cm-1": 60, "speed_km_per_s": 4.0, "lifetime_ps": 6.1, "percent_of_heat": 2.1}, {"branch": 3, "at": "q = (1/9, 1/7, 0)", "equivalent_wavevectors": 4, "frequency_cm-1": 64, "speed_km_per_s": 5.9, "lifetime_ps": 2.3, "percent_of_heat": 2.0}], "heat_capacity_weighted_anharmonic_linewidth_percent_of_frequency": 4.8, "cubic_forces_at_classical_thermal_displacements_percent_of_harmonic": 20, "four_phonon_percent_of_heat_carrying_phonons_scattering": 25, "tunnelling_percent_of_conductivity": 32}, "structure": {"cell": {"a": 4.776, "b": 5.814, "c": 9.816, "beta": 93.09}, "sites": [["Cu", "1a", -0.0167, 0, 0.0042], ["Co", "1a", 0.2908, 0, 0.5221], ["Co", "1b", 0.4162, 0.5, 0.0946], ["Co", "1b", 0.7743, 0.5, 0.5952], ["P", "1a", 0.4599, 0, 0.2068], ["P", "1a", 0.7765, 0, 0.7066], ["P", "1b", 0.248, 0.5, 0.4058], ["P", "1b", 0.9295, 0.5, 0.9047], ["O", "1a", 0.0871, 0, 0.6886], ["O", "1a", 0.1383, 0, 0.1758], ["O", "1a", 0.5058, 0, 0.3609], ["O", "1a", 0.7258, 0, 0.8598], ["O", "1b", 0.1841, 0.5, 0.2536], ["O", "1b", 0.5686, 0.5, 0.4299], ["O", "1b", 0.6202, 0.5, 0.9228], ["O", "1b", 1.001, 0.5, 0.7544], ["O", "2c", 0.0962, 0.3023, 0.9814], ["O", "2c", 0.1108, 0.2923, 0.478], ["O", "2c", 0.5901, 0.2135, 0.1414], ["O", "2c", 0.6122, 0.2024, 0.6336]], "relaxed_in": "r²SCAN+U (U = 2.3 eV on Co)", "starting_structure": "a calculated one from the Alexandria database"}, "ground_state": {"method": "r²SCAN+U", "program": "dft", "energy_above_hull_meV_per_atom": 82, "magnetic_order": "antiferromagnetic", "kind_of_order_is_decided_in_this_method": false}, "notes_on_the_results": {"notes": ["The force constants were fitted to the forces in 64 randomly displaced supercells, without the long-range forces of Born charges, which couldn't be calculated.", "The direction of the lowest principal value lies 28° from a.", "The forces are those of the antiferromagnetic state that was calculated, at 0 K. Its spins or orbitals then have less symmetry than the crystal, so the fit averages the force constants over their domains, and misses the harmonic forces by 2.6%. Heat that the spins carry is left out, and so is their scattering of phonons. That scattering would lower the lattice's part, above all where the spins are disordered. In our test at 300 K, MnF₂, MnO and MnTe, and NiO and Fe₂O₃ with a U, came out at 0.7 to 1.4 times their measured conductivities, but Cr₂O₃ at 3.4 times.", "The conductivity would be 29% higher without four-phonon scattering, and 1% lower in the relaxation-time approximation.", "Our own correction for the longest sound waves, which phono3py's mesh samples poorly, gives 9% of the conductivity.", "The grains' walls are taken to scatter every phonon. The conductivity in grains includes 0.61 W/(m K) of tunnelling, which was calculated again with the walls' scattering added to the modes' widths. The values by axis within one grain include tunnelling.", "Tunnelling isn't calculated again for the mean values without four-phonon scattering and with one isotope of each element, but is held at 0.61 W/(m K).", "By the fitted force constants, the lowest optical mode at Γ is 69 cm⁻¹, moving the atoms mostly along a, with 44% of its kinetic energy on O, 30% on Co (10% on Co2) and 17% on P; and the lowest mode of the waves that double the cell, at q = (0, 0, 1/2), is 44 cm⁻¹, moving the atoms mostly along a, with 40% of its kinetic energy on O, 30% on Co (12% on Co3 and 10% on Co1), 18% on P and 12% on Cu. A mode can be low because its atoms are heavy, so these shares needn't show which atom is held most loosely.", "At 600 K its phonons are strongly damped. Heat then also shifts their frequencies, which is left out, and can change the value by a third or more.", "A separate calculation of its harmonic spectrum, by frozen waves, found no imaginary mode at its own wavevectors.", "The remaining notes are on the crystal's structure and ground state.", "Started from a learned potential's guess instead, DFT relaxes the crystal into another form, with space group Pm and 11.42 Å³ per atom, which is 12 meV per atom lower, and which the energy above the hull doesn't count.", "In its magnetic order, a distortion shifts atoms by up to 0.01 Å, which is averaged out in the structure that is given."]}, "run_times": {"this_property": ["Drawing of randomly displaced supercells: 6 s on 4 vCPUs (AMD EPYC).", "r²SCAN+U single point, 26 runs (spin-polarised): from 13 min to 67 min (both of those: 240 atoms, 12 k-points) on 32 vCPUs, summing to 15 h.", "r²SCAN+U single point, 44 runs (spin-polarised): from 11 min (192 atoms, 12 k-points) to 2.1 h (240 atoms, 12 k-points) on 16 vCPUs, summing to 31 h.", "r²SCAN+U single point, with its SCF unconverged, 6 runs (240 atoms, spin-polarised): from 2.5 h to 9.7 h (both of those: 12 k-points) on 32 vCPUs (Intel Xeon), summing to 34 h.", "r²SCAN+U single point, out of memory, 3 runs (240 atoms, spin-polarised): from 30 s (18 k-points) to 55 s (12 k-points) on 32 vCPUs, summing to 1.9 min.", "r²SCAN+U single point, unfinished (240 atoms, 12 k-points, spin-polarised): 5.0 h on 32 vCPUs (Intel Xeon).", "PBEsol+U single point, 8 runs (48 atoms, spin-polarised): from 33 s (18 k-points) to 3.1 min (96 k-points) on 16 vCPUs (Intel Xeon), summing to 10 min.", "PBEsol+U search for the lowest filling of the orbitals (48 atoms, 8 k-points, spin-polarised, light settings): 2.8 min on 16 vCPUs (Intel Xeon).", "PBEsol+U relaxation (48 atoms, 45 k-points, spin-polarised, 7 steps): 86 s on 16 vCPUs (AMD EPYC).", "PBEsol+U single point with band energies, 2 runs (48 atoms, 96 k-points, spin-polarised): 4.2 min (bands at 53 k-points) and 7.4 min (bands at 181 k-points) on 16 vCPUs (Intel Xeon).", "phono3py and FourPhonon, phonon Boltzmann transport with three-phonon scattering and randomly sampled four-phonon processes, after a fit of force constants to given forces (24 atoms, 315 three-phonon q-points): 26 min on 16 vCPUs (AMD EPYC).", "Together these used 2222 vCPU-hours."]}}